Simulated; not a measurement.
{"formula": "ZnGeAs2", "space_group": "I-42d", "property": "point defect", "of": {"defect": "Li on Zn's site"}, "method": {"name": "r²SCAN supercell at one k-point, searched from several starting structures in PBEsol, corrected for its size, and set against HSE06's band edges", "program": "VASP 6.6.1, with our DFT code for the band edges and the permittivity, and pydefect 0.10.1 for the correction", "known_error": "Twenty-four acceptors' levels were 0.26 eV from measured ones on average, and mostly too deep; formation energies were 0.5 eV off for Schottky and Frenkel pairs, nearly all in halides, and a like calculation of neutral oxygen vacancies was 0.8 eV off."}, "notes": ["Charges from +1 to −1 were calculated, in a supercell of 48 atoms whose images lie 10.6 Å apart. There, at one k-point, VASP relaxed six defect structures with PBEsol, and then, with r²SCAN, the best at each charge that the defect held. A relaxation stops, often at its first step in the second functional, once it is predicted to gain under 4 meV more in the first or 8 meV in the second, and that gain is counted. One that runs out of steps may have up to 50 meV left. The size correction (after Kumagai and Oba) uses a static permittivity of 15.0 to 15.5 by axis.", "Only the nearest neighbours are listed, so longer bonds may be left out."], "caution": "The crystal's structure or ground state is in some doubt; see the notes after the results.", "values": {"host_band_gap_eV": 1.03, "stable_charges": [0, -1], "transition_levels": [{"charges": "0/-1", "above_valence_band_eV": 0.01, "below_conduction_band_eV": 1.02, "kind": "shallow acceptor"}], "formation_energy_with_fermi_level_at_valence_band_top_eV": {"0": 0.74, "-1": 0.75}, "formation_energy_with_fermi_level_in_mid_gap_eV": 0.23, "growth_for_these_energies": {"favours_the_defect": "most", "chemical_potentials_from_elements_at_0_K_eV": {"Li": -1.11, "Zn": -0.72}, "in_equilibrium_with": ["solid GeAs₂ from the Materials Project", "solid GeAs from the Materials Project", "solid Li₅GeAs₃ from our own calculations"]}}, "structure": {"cell": {"a": 5.672, "c": 11.203}, "sites": [["Zn", "4a", 0, 0, 0], ["Ge", "4b", 0, 0, 0.5], ["As", "8d", 0.2509, 0.25, 0.125]], "relaxed_in": "r²SCAN", "starting_structure": "a measured one from the Crystallography Open Database"}, "ground_state": {"method": "r²SCAN", "program": "our DFT code", "energy_above_hull_meV_per_atom": 0, "magnetic_order": "none"}, "notes_on_the_results": {"notes": ["Aligned by the mean electrostatic potential, HSE06's valence-band top lies 0.18 eV below r²SCAN's, and its conduction-band bottom 0.24 eV above r²SCAN's, whose gap is 0.61 eV with the supercell's settings. Unless it is said below, a deep level stays put while those edges move, so its depth changes by that edge's shift.", "The level (0/−1) is shallow: no deeper state of its hole was found by a search that began in PBEsol, and a hydrogen-like model with a calculated band mass of 0.23 free-electron masses binds it by roughly 0.014 eV.", "At a charge of −1, it has 4 As at 2.43 Å, where Zn had 4 As at 2.45 Å.", "With the Fermi level less than 0.28 eV below the conduction-band bottom its energy is below zero, so it would form until it had pushed the Fermi level back.", "The remaining notes are on the crystal's structure and ground state.", "Only estimates put some other structures of this formula higher, so one may still be lower. They rest partly on a stored DFT result in our DFT code's r²SCAN+rVV10, shifted by a fit to the scale of our DFT code's r²SCAN, and partly on a structure that a learned potential relaxed, and DFT didn't.", "At its size, the gap in r²SCAN is typically 20 to 40% too narrow, by our tests, and can be under half the real one."]}, "run_times": {"this_property": ["Our DFT code, r²SCAN single point (8 atoms, 75 k-points): 9 s on 4 vCPUs (AMD EPYC).", "Our DFT code, HSE06 single point with band energies (8 atoms, 75 k-points, bands at 2 k-points): 41 s on 16 vCPUs (AMD EPYC).", "Our DFT code, r²SCAN single point with band energies (8 atoms, 5×5×5 k-mesh, bands at 4 k-points): 22 s on 4 vCPUs (AMD EPYC).", "Our DFT code, r²SCAN DFPT Γ-point phonons, permittivity and Born charges with their ground state (8 atoms, 200 k-points, 4,320-point k-mesh for the field's response in a reduced basis): 29 min on 32 vCPUs (Intel Xeon).", "pydefect, finite-size charge corrections, 5 runs: 2 s each on 4 vCPUs (AMD EPYC), summing to 10 s.", "Its runs, timed or not, include those on the perfect crystal, and any on an element, but not those behind its hull of competing phases."]}}